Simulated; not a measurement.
{"formula": "SrAl2Te4", "space_group": "Cccm", "property": "relaxed structure and formation energy", "method": {"name": "r²SCAN+rVV10", "program": "our DFT code"}, "notes": ["A learned potential took the relaxation's first steps, and DFT finished it. No distortion of lower symmetry was looked for, except any that an order of spins or orbitals brings, so the crystal may be unstable against one.", "The values with spin–orbit coupling rest on a further run, with no atom moved. All the others leave it out. In our tests on six compounds, our DFT code and VASP differed by 0.01 eV per atom on average in the coupling's effect on the formation energy.", "The hull is built from a list of measured and predicted phases of these elements, in the same method. Most of those were relaxed by a learned potential and then loosely by DFT, which in a few left the potential's cell as it was.", "A label such as Te1 counts that element's sites, in the structure's order.", "The formation energy is relative to fcc Sr (ferromagnetic in r²SCAN+rVV10, unlike the real metal; the moments lower that metal by about 8 meV per Sr atom), fcc Al and trigonal Te.", "The gap in r²SCAN+rVV10 is typically 20 to 30% too narrow, by our tests.", "With spin–orbit coupling a gap in r²SCAN+rVV10 is usually too narrow, so it needn't be nearer the real one than the gap without."], "structure": {"cell": {"a": 6.726, "b": 11.732, "c": 11.765}, "sites": [["Sr", "4a", 0, 0, 0.25], ["Al", "8l", 0.001, 0.2571, 0], ["Te", "8k", 0.25, 0.25, 0.1723], ["Te", "8l", 0.2391, 0.9221, 0]], "relaxed_in": "r²SCAN+rVV10", "before_relaxation": {"source": "a calculated one from the Alexandria database", "space_group": "Cccm", "cell": {"a": 6.777, "b": 11.88, "c": 11.915}, "sites": [["Sr", "4a", 0, 0, 0.25], ["Al", "8l", 0.0014, 0.258, 0], ["Te", "8k", 0.25, 0.25, 0.1721], ["Te", "8l", 0.2361, 0.9215, 0]]}}, "values": {"formation_energy_eV_per_atom": -0.999, "energy_above_hull_meV_per_atom": 0, "cohesive_energy_eV_per_atom": 3.78, "band_gap_eV": 1.88, "gap_is_direct": false, "least_direct_gap_eV": 1.99, "density_g_per_cm3": 4.66, "volume_Å3_per_atom": 33.15, "magnetic_order": "none", "formation_energy_with_spin_orbit_eV_per_atom": -0.988, "band_gap_with_spin_orbit_eV": 1.71, "least_direct_gap_with_spin_orbit_eV": 1.92, "dimensions_of_bonding": 3, "is_polar": false, "nearest_neighbours_Å": {"Al–Te": 2.62, "Sr–Te": 3.47}, "neighbours": {"Sr": "8 Te (4 at 3.47 and 4 at 3.50 Å)", "Al": "4 Te (1 at 2.62, 2 at 2.63 and 1 at 2.65 Å) [AlTe₄ tetrahedron, angles 100 to 117°]", "Te1": "2 Al at 2.63 Å (79° apart) and 2 Sr at 3.50 Å", "Te2": "2 Al at 2.62 and 2.65 Å (80° apart) and 2 Sr at 3.47 Å"}, "shortest_distances_of_other_pairs_Å": {"Al–Al": 3.35}, "lowest_mixture_of_other_formulas": [{"formula": "Al2Te3", "space_group": "P2_1/c", "share_of_atoms": 0.714, "formation_energy_eV_per_atom": -0.526, "structure_is_from": "the Materials Project"}, {"formula": "SrTe", "space_group": "Fm-3m", "share_of_atoms": 0.286, "formation_energy_eV_per_atom": -2.04, "structure_is_from": "the Materials Project"}], "energy_above_that_mixture_meV_per_atom": -40}, "notes_on_the_results": {"notes": ["Through its 8 Te, Sr shares edges with 2 Sr and 4 Al, and corners with 4 Sr and 8 Al. Through its 4 Te, Al shares edges with 2 Sr and 2 Al, and corners with 4 Sr.", "Another structure of this formula, one built by analogy with a form of BaAl₂Te₄, in space group P4/nbm, lies 1 meV per atom below the crystal, which counts as a tie, and has nearly the same volume.", "The relaxed crystal is itself among the listed phases, one built by analogy with a form of SrGa₂Te₄.", "No moments survive from a start with parallel spins.", "The band gap is indirect, from the zone-boundary point k = (0, 0, 0.5) to the zone-boundary point k = (0, 1, 0). The least direct gap lies at the zone-boundary point k = (0, 1, 0). Here k is in the reciprocal axes of the conventional cell."], "on_the_method": {"known_error": "On compounds with a large volume per atom in our tests, it missed measured formation enthalpies by 0.06 eV per atom and volumes by 1.7% on average. Its competing phases and elements may have used any of our builds. Put on one zero, their energies agreed within 0.13 meV per atom in nine of ten, but about one magnetic run in fifty ended in another state."}}, "run_times": {"relaxation_and_ground_state": ["The learned potential PET-MAD, first guess at the structure, which DFT may not use (14 atoms): 13 s on 4 vCPUs (AMD EPYC).", "Our DFT code, r²SCAN+rVV10 single point, 2 runs (14 atoms): 11 s (18 k-points) and 24 s (24 k-points, spin-polarised) on 4 vCPUs (AMD EPYC).", "Our DFT code, r²SCAN+rVV10 single point (14 atoms, 108 k-points): 8 s on 16 vCPUs (AMD EPYC).", "Our DFT code, r²SCAN+rVV10 relaxation (14 atoms, 24 k-points, 5 steps): 10 s on 16 vCPUs (AMD EPYC).", "Our DFT code, r²SCAN+rVV10 single point with band energies, 2 runs (14 atoms, 24 k-points): 8 s (bands at 25 k-points) and 9 s (bands at 43 k-points) on 16 vCPUs (AMD EPYC).", "Our DFT code, r²SCAN+rVV10 single point with band energies (14 atoms, 24 k-points, bands at 8 k-points): 17 s on 4 vCPUs (AMD EPYC).", "Our DFT code, r²SCAN+rVV10+SOC single point with band energies, 2 runs (14 atoms, 18 k-points): 14 s (with a search for the band edges over many further k-points) and 18 s (bands at 10 k-points) on 16 vCPUs (AMD EPYC).", "Together these used 22 vCPU-minutes."]}}